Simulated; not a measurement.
{"material": "amorphous Zr₆₃Si₂₉Y₈ oxide", "nominal_atomic_percent": {"O": 66.22, "Si": 9.8, "Y": 2.7, "Zr": 21.28}, "how_its_cells_were_made": "The learned potential PET-MAD-S 1.6 cooled 6 melts of about 99 atoms (starting temperature 3700 to 4300 K) at 81 to 94 K/ps, with its pressure corrected to DFT's, to 45% of their starting temperature, and then to 300 K in a few ps. VASP, in r²SCAN+rVV10 without spin, then relaxed each glass's atoms and volume at 0 K. Springs kept the hot anions from pairing. So fast a quench leaves more disorder than a real glass has, and the composition may really crystallise or unmix.", "cells": 6, "density": {"method": "The volume that VASP's r²SCAN+rVV10 gave after the learned potential's quench.", "known_error": "It was 4% from the measured density (root mean square) in 45 oxide glasses and dense films.", "g_per_cm3": 4.55}, "thermal_conductivity": {"method": "Calculated by the harmonic theory of Allen and Feldman, in r²SCAN+rVV10 without spin, by our plane-wave PAW DFT code. That relaxed each cell's atoms again at its volume, to 0.003 eV/Å, and found its force constants by perturbation theory, at 500 eV and Γ. They were interpolated to 4×4×4 wavevectors, with the long-ranged forces of the Born charges. A mode's diffusivity sums its couplings to the others by the heat flux, and we gave that sum's delta function a Gaussian's standard deviation of 1.2 to 1.3 meV, which is four spacings of the lower half of the modes. The modes have Bose–Einstein statistics, and the structure is frozen at every temperature. Anharmonicity, the long free paths of sound waves, any electrons' heat and a film's interfaces are left out.", "known_error": "It usually reads low, and it failed its check on films. For about 55 bulk oxide glasses at room temperature, it gave a median 0.8 of the measured value, and 0.65 to 1.1 for eight in ten. About a quarter of those were measured as diffusivities, which we multiplied by our own heat capacities. For 19 oxide and nitride films the median was 0.8 too, but that range was 0.5 to 1.6, and it predicted the changes between one laboratory's films no better than assuming none. In–Zn and In–Ga–Zn oxides read 0.45 to 0.75, and no oxide of Hf or Zr could be checked. Other temperatures are nearly unchecked, and the cold values can be much lower still, as Si₃N₄'s was at 100 K.", "numerical_tests": "In tests on three to fourteen oxide cells each, other k-points, a higher cutoff or HSE06 moved the value at 300 K by under 2%. Twice the atoms moved Al₂O₃'s by 2%, and SiO₂'s by −1 ± 8%. VASP's force constants, with our own sum, agreed within 3% in two cells.", "at_300_k_w_per_m_k": 0.858, "its_standard_error_over_the_cells": 0.01, "by_cell_at_300_k_w_per_m_k": {"1": 0.825, "2": 0.864, "3": 0.887, "4": 0.823, "5": 0.873, "6": 0.878}, "thermal_diffusivity_at_300_k_mm2_per_s": 0.375, "by_temperature_w_per_m_k": {"100 K": 0.428, "150 K": 0.597, "200 K": 0.715, "250 K": 0.798, "300 K": 0.858, "400 K": 0.934, "500 K": 0.978, "600 K": 1.01}}, "minimum_thermal_conductivity": {"method": "Cahill and Pohl's formula, for comparison, with the speeds of sound from Voigt's averages of VASP's r²SCAN+rVV10 elastic constants. For those a learned potential proposed how the ions follow a strain.", "known_error": "For about 75 oxides and nitrides, the value at 300 K was a median 1.0 times the measured one, and 0.7 to 1.6 for eight in ten. Such cells' Young's moduli average about a fifth under the measured ones, so the speeds are probably a tenth low.", "longitudinal_and_transverse_speeds_km_per_s": [5.88, 3.15], "at_300_k_w_per_m_k": 1.1, "at_high_temperature_w_per_m_k": 1.2}, "thermodynamics": {"method": "Our harmonic sums over the same r²SCAN+rVV10 modes of our DFT code, at constant volume.", "known_error": "They weren't checked against measurements. They leave out anharmonicity, expansion, the glass transition and the configurational entropy.", "heat_capacity_j_per_g_k": {"100 K": 0.192, "150 K": 0.301, "200 K": 0.388, "250 K": 0.453, "300 K": 0.503, "400 K": 0.571, "500 K": 0.612, "600 K": 0.638}, "vibrational_entropy_at_300_k_j_per_k_and_mole_of_atoms": 17.5, "zero_point_energy_mev_per_atom": 78.3}, "vibrations": {"method": "Our sums over the same harmonic r²SCAN+rVV10 modes and Allen–Feldman diffusivities of our DFT code, with the cells pooled. A participation ratio is 1 where all atoms share a mode's energy equally.", "known_error": "They weren't checked against measurements. In four cells of various glasses, VASP's wavenumbers agreed within about 5 cm⁻¹ (root mean square). So small a cell describes the lowest band poorly, and overstates a localised mode's participation ratio.", "columns": ["per cent of the modes", "their mean diffusivity in mm²/s", "per cent of the conductivity at 300 K", "their mean participation ratio at Γ", "per cent of the infrared intensity at Γ, by the Born charges of every cell"], "by_wavenumber_per_cm": {"0 to 100": [6.0, 0.771, 17.2, 0.28, 0.7], "100 to 200": [16.6, 0.484, 28.8, 0.36, 4.3], "200 to 300": [17.2, 0.369, 21.2, 0.43, 11.8], "300 to 400": [14.6, 0.284, 12.5, 0.4, 17.0], "400 to 500": [12.9, 0.264, 8.8, 0.34, 17.6], "500 to 600": [10.8, 0.262, 6.2, 0.32, 13.8], "600 to 700": [5.9, 0.281, 3.0, 0.22, 6.2], "700 to 800": [4.0, 0.139, 0.8, 0.13, 4.4], "800 to 900": [4.1, 0.122, 0.5, 0.1, 8.7], "900 to 1000": [5.0, 0.168, 0.7, 0.11, 8.7], "1000 to 1100": [2.6, 0.17, 0.3, 0.08, 6.2], "1100 to 1200": [0.2, 0.143, 0.0, 0.04, 0.5]}}, "dielectric_response": {"method": "Perturbation theory in r²SCAN+rVV10 by our DFT code, on a shifted 2×2×2 mesh, with the ions' part from the harmonic modes at Γ. One soft mode can dominate that part in a cell, so these are medians over every cell.", "known_error": "These weren't themselves checked against measurements. In 356 oxide cells both constants were a median 2% above those of a method in VASP, whose static constant erred by about 25% against measured oxides. That one was 1.6 to 1.8 times too high for five of nine films with much La or Zr, and only 0.4 to 0.6 of the four highest measured constants, those of Nb₂O₅, SrTa₂O₆, LaLuO₃ and a bismuth borate.", "electronic_dielectric_constant": 3.87, "static_dielectric_constant": 15.6, "mean_born_charges_e": {"O": -2.27, "Si": 3.51, "Y": 3.93, "Zr": 4.93}}, "run_times": ["r²SCAN+rVV10 relaxation, perturbation theory with a field and Allen–Feldman sums in our DFT code, 6 runs (98 to 100 atoms): 430 to 496 s each on 16 vCPUs (AMD EPYC)."]}